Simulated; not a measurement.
{"formula": "BaAgMgCl6", "space_group": "C2", "property": "relaxed structure and formation energy", "method": {"name": "r²SCAN+rVV10", "program": "dft"}, "notes": ["A learned potential took the relaxation's first steps, and DFT finished it. No distortion of lower symmetry was looked for, except any that an order of spins or orbitals brings, so the crystal may be unstable against one.", "The hull is built from a list of measured and predicted phases of these elements, in the same method. Most of those were relaxed by a learned potential and then loosely by DFT, which in a few left the potential's cell as it was.", "In our tests the cohesive energies of 22 transition metals missed by 0.4 eV per atom on average, and a compound carries its elements' errors in proportion.", "A label such as Cl1 counts that element's sites, in the structure's order.", "The formation energy is relative to fcc Ag, bcc Ba, hcp Mg and Cl₂ molecules.", "Our list of phases has no other structure of this formula, so none was compared.", "Its gap is called direct or indirect in the zone of the magnetic cell, which is twice as large as the crystal's primitive cell and folds its bands.", "Without a U, the gap in r²SCAN+rVV10 of a compound with moments on an open d shell can be several times too narrow.", "r²SCAN+rVV10 can choose the wrong magnetic order, or give one to a crystal that really has none."], "structure": {"cell": {"a": 6.924, "b": 10.934, "c": 6.563, "beta": 94.31}, "sites": [["Ag", "2a", 0, 0, 0], ["Ba", "2b", 0, 0.678, 0.5], ["Mg", "2a", 0, 0.3436, 0], ["Cl", "4c", 0.1192, 0.1676, 0.2273], ["Cl", "4c", 0.171, 0.4781, 0.2467], ["Cl", "4c", 0.1963, 0.8449, 0.197]], "relaxed_in": "r²SCAN+rVV10", "before_relaxation": {"source": "a calculated one from the Alexandria database", "space_group": "C2", "cell": {"a": 7.066, "b": 11.133, "c": 6.693, "beta": 94.18}, "sites": [["Ag", "2a", 0, 0, 0], ["Ba", "2b", 0, 0.6741, 0.5], ["Mg", "2a", 0, 0.3433, 0], ["Cl", "4c", 0.1201, 0.1686, 0.2231], ["Cl", "4c", 0.1636, 0.4778, 0.2424], ["Cl", "4c", 0.1933, 0.8451, 0.1958]]}}, "values": {"formation_energy_eV_per_atom": -1.879, "energy_above_hull_meV_per_atom": 66, "cohesive_energy_eV_per_atom": 3.55, "band_gap_eV": 0.56, "gap_is_direct": false, "least_direct_gap_eV": 0.71, "density_g_per_cm3": 3.23, "volume_Å3_per_atom": 27.52, "magnetic_order": "antiferromagnetic", "kind_of_order_is_decided_in_this_method": true, "net_moment_μB_per_formula_unit": 0.0, "dimensions_of_bonding": 3, "is_polar": true, "nearest_neighbours_Å": {"Mg–Cl": 2.43, "Ag–Cl": 2.47, "Ba–Cl": 3.04}, "neighbours": {"Ag": "6 Cl (2 at 2.47, 2 at 2.48 and 2 at 2.90 Å) [AgCl₆ octahedron, uneven bonds, angles 79 to 99°]", "Ba": "6 Cl (2 at 3.04, 2 at 3.08 and 2 at 3.09 Å) [BaCl₆ octahedron, angles 82 to 108°]", "Mg": "6 Cl (2 at 2.43, 2 at 2.53 and 2 at 2.55 Å) [MgCl₆ octahedron, angles 81 to 105°]", "Cl1": "1 Ag at 2.47 Å, 1 Mg at 2.53 Å and 1 Ba at 3.08 Å", "Cl2": "1 Mg at 2.43 Å, 1 Ag at 2.90 Å and 1 Ba at 3.04 Å", "Cl3": "1 Ag at 2.48 Å, 1 Mg at 2.55 Å and 1 Ba at 3.09 Å"}, "shortest_distances_of_other_pairs_Å": {"Ag–Mg": 3.76}, "lowest_mixture_of_other_formulas": [{"formula": "BaCl2", "space_group": "Pnma", "share_of_atoms": 0.333, "formation_energy_eV_per_atom": -3.03, "structure_is_from": "the Materials Project"}, {"formula": "MgCl2", "space_group": "R-3m", "share_of_atoms": 0.333, "formation_energy_eV_per_atom": -2.229, "structure_is_from": "the Materials Project"}, {"formula": "Ag3Cl5", "space_group": "C2/m", "share_of_atoms": 0.296, "formation_energy_eV_per_atom": -0.621, "structure_is_by_analogy": true}, {"formula": "Cl2", "space_group": "Cmce", "share_of_atoms": 0.037, "formation_energy_eV_per_atom": -0.207, "structure_is_from": "the Materials Project"}], "energy_above_that_mixture_meV_per_atom": 66}, "notes_on_the_results": {"notes": ["Through its 6 Cl, Ag shares edges with 3 Mg, and corners with 6 Ba. Through its 6 Cl, Ba shares corners with 6 Ag and 6 Mg. Through its 6 Cl, Mg shares edges with 3 Ag, and corners with 6 Ba."], "on_the_method": {"known_error": "On compounds with a large volume per atom in our tests, it missed measured formation enthalpies by 0.06 eV per atom and volumes by 1.7% on average. Its competing phases and elements may have used any of our builds. Put on one zero, their energies agreed within 0.13 meV per atom in nine of ten, but about one magnetic run in fifty ended in another state."}}, "run_times": {"relaxation_and_ground_state": ["The learned potential PET-MAD, first guess at the structure, which DFT may not use (9 atoms): 14 s on 4 vCPUs (AMD EPYC).", "r²SCAN+rVV10 single point, 2 runs (9 atoms): 8 s (84 k-points, light settings) and 11 s (36 k-points, spin-polarised) on 4 vCPUs (AMD EPYC).", "r²SCAN+rVV10 single point, 15 runs (spin-polarised): from 10 s (9 atoms, 96 k-points, light settings) to 38 s (18 atoms, 96 k-points) on 16 vCPUs (Intel Xeon), summing to 4.7 min.", "r²SCAN+rVV10 relaxation (9 atoms, 84 k-points, spin-polarised, 7 steps): 28 s on 16 vCPUs (Intel Xeon).", "r²SCAN+rVV10 single point with band energies, 2 runs (18 atoms, 96 k-points, spin-polarised): 49 s (bands at 21 k-points) and 78 s (bands at 75 k-points) on 16 vCPUs (Intel Xeon).", "Together these used 2.0 vCPU-hours."]}}